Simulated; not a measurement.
{"formula": "NaFe2Cl8", "space_group": "C2/m", "property": "relaxed structure and formation energy", "method": {"name": "r²SCAN+U+rVV10 (U = 2.5 eV on Fe)", "program": "dft", "known_error": "On oxides and halides with a U in our tests, it missed measured formation enthalpies by 0.03 eV per atom and volumes by 2% on average. Its competing phases and elements may have used any of our builds. Put on one zero, their energies agreed within 0.13 meV per atom in nine of ten, but about one magnetic run in fifty ended in another state."}, "notes": ["The hull is built from a list of measured and predicted phases of these elements, in the same method. Most of those were relaxed by a learned potential and then loosely by DFT, which in a few left the potential's cell as it was.", "The energies of the metals with a U, and of O₂, F₂ and Cl₂, each have a shift that is fitted to measured formation enthalpies.", "A label such as Cl1 counts that element's sites, in the structure's order.", "The formation energy is relative to bcc Na, Fe's fitted energy and Cl₂'s fitted energy.", "Its gap is called direct or indirect in the zone of the magnetic cell, which is twice as large as the crystal's primitive cell and folds its bands.", "In our tests on five chlorides and bromides, the gap in r²SCAN with a U was up to 1.5 eV too narrow.", "r²SCAN+U+rVV10 can choose the wrong magnetic order, or give one to a crystal that really has none."], "caution": "Some of these results are doubtful; see the notes after them.", "structure": {"cell": {"a": 10.475, "b": 9.914, "c": 6.125, "beta": 100.83}, "sites": [["Na", "2a", 0, 0, 0], ["Fe", "4i", 0.227, 0, 0.659], ["Cl", "4i", 0.2305, 0, 0.3042], ["Cl", "4i", 0.4414, 0, 0.7938], ["Cl", "8j", 0.1283, 0.177, 0.762]], "relaxed_in": "r²SCAN+U+rVV10 (U = 2.5 eV on Fe)", "before_relaxation": {"source": "a calculated one from the Alexandria database", "space_group": "C2/m", "cell": {"a": 11.513, "b": 10.487, "c": 6.424, "beta": 102.75}, "sites": [["Na", "2a", 0, 0, 0], ["Fe", "4i", 0.214, 0, 0.6759], ["Cl", "4i", 0.2177, 0, 0.34], ["Cl", "4i", 0.3996, 0, 0.8317], ["Cl", "8j", 0.1245, 0.1667, 0.7732]]}}, "values": {"formation_energy_eV_per_atom": -1.036, "energy_above_hull_meV_per_atom": 111, "band_gap_eV": 0.81, "gap_is_direct": false, "least_direct_gap_eV": 0.82, "density_g_per_cm3": 2.22, "volume_Å3_per_atom": 28.4, "magnetic_order": "antiferromagnetic", "kind_of_order_is_decided_in_this_method": true, "net_moment_μB_per_formula_unit": 0.0, "dimensions_of_bonding": 1, "is_polar": false, "nearest_neighbours_Å": {"Fe–Cl": 2.18, "Na–Cl": 2.76}, "neighbours": {"Na": "6 Cl (2 at 2.76 and 4 at 2.78 Å) [NaCl₆ octahedron, angles 78 to 102°]", "Fe": "4 Cl (1 at 2.18, 2 at 2.19 and 1 at 2.24 Å) [FeCl₄ tetrahedron, angles 99 to 113°]", "Cl1": "1 Fe at 2.18 Å and 1 Na at 2.76 Å", "Cl2": "1 Fe at 2.24 Å and 1 Cl at 2.59 Å (Fe–Cl–Cl 128°)", "Cl3": "1 Fe at 2.19 Å and 1 Na at 2.78 Å"}, "shortest_distances_of_other_pairs_Å": {"Na–Fe": 3.45}, "lowest_mixture_of_other_formulas": [{"formula": "FeCl3", "space_group": "R-3", "share_of_atoms": 0.727, "formation_energy_eV_per_atom": -1.054, "structure_is_from": "the Materials Project"}, {"formula": "NaCl", "space_group": "Fm-3m", "share_of_atoms": 0.182, "formation_energy_eV_per_atom": -2.091, "structure_is_from": "the Materials Project"}, {"formula": "Cl2", "share_of_atoms": 0.091}], "energy_above_that_mixture_meV_per_atom": 111}, "notes_on_the_results": {"notes": ["DFT reaches this structure both by itself and after a learned potential has taken the relaxation's first steps. No distortion of lower symmetry was looked for, except any that an order of spins or orbitals brings, so the crystal may be unstable against one.", "The crystal's relaxation moved far from the starting structure.", "Through its 6 Cl, Na shares edges with 2 Fe, and corners with 2 Fe. Through its 4 Cl, Fe shares an edge with 1 Na, and a corner with 1 Na.", "The strongest bonds, judged by their lengths, form chains, and the shortest contact between those is Cl–Cl at 2.59 Å.", "Occupations of the d shells' natural orbitals, out of 1 for each spin, with U = 2.5 eV on Fe: Fe, majority 1.00 × 4, 0.98 and minority 0.27, 0.26, 0.21, 0.14, 0.13."]}, "run_times": {"relaxation_and_ground_state": ["The learned potential PET-OMat, first guess at the structure, which DFT may not use (11 atoms): 14 s on 4 vCPUs (Intel Xeon).", "r²SCAN+U+rVV10 single point, 6 runs (11 atoms, spin-polarised): from 10 s (30 k-points) to 38 s (192 k-points) on 4 vCPUs, summing to 2.0 min.", "r²SCAN+U+rVV10 single point (11 atoms, 192 k-points, spin-polarised): 3 s on one H100 GPU.", "r²SCAN+U+rVV10 search for the lowest filling of the orbitals, 2 runs (11 atoms, 9 k-points, spin-polarised, light settings): 26 to 77 s each on 4 vCPUs (AMD EPYC).", "r²SCAN+U+rVV10 relaxation, 2 runs (11 atoms, spin-polarised): 5 s (30 k-points, 7 steps) and 6 s (60 k-points, 10 steps) on one H100 GPU.", "r²SCAN+U+rVV10 relaxation, 4 runs (spin-polarised): from 12 s (11 atoms, 120 k-points, 2 steps) to 61 s (22 atoms, 72 k-points, 4 steps) on 16 vCPUs, summing to 1.8 min.", "r²SCAN+U+rVV10 relaxation (11 atoms, 30 k-points, spin-polarised, 2 steps): 12 s on 4 vCPUs (Intel Xeon 6975P-C).", "r²SCAN+U+rVV10 single point (11 atoms, 60 k-points, light settings): 25 s on 4 vCPUs (Intel Xeon).", "r²SCAN+U+rVV10 single point, 21 runs (spin-polarised, light settings): from 5 s (11 atoms, 60 k-points) to 47 s (44 atoms, 16 k-points) on 16 vCPUs, summing to 5.5 min.", "r²SCAN+U+rVV10 single point with band energies, 2 runs (22 atoms, 72 k-points, spin-polarised): 26 s (bands at 77 k-points) and 34 s (bands at 76 k-points) on 16 vCPUs (AMD EPYC).", "Together these used 2.5 vCPU-hours and 14 s of an H100."]}}